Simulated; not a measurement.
{"property": "binding of a point defect to a dislocation", "host": "CdTe", "host_structure": "zinc-blende", "dislocation": "perfect screw dislocation", "burgers_vector": "1/2⟨110⟩, 4.64 Å long", "line": "⟨110⟩", "form": "shuffle set, in the middle of a six-membered ring (rings as seen along the line)", "defect": "Fe in place of Cd", "series": ["Substitutes for Cd, and its vacancy, at the perfect screw dislocation (shuffle set) in CdTe, by defect", "Fe in place of Cd at the dislocations of CdTe, by dislocation"], "definition": "The defect's energy in the perfect crystal less that at its best place found at the core, each over the same cell without it, so that a positive value means attraction. The defect is defined by the atoms added and removed, and may take any shape. The main value has the Fermi level at the middle of each method's own gap, and on each side the charge that HSE06 makes stable there, among those found. The cores' own bands keep their filling.", "cell": "A periodic cell of 576 atoms, 18.5 Å long along the line, has two straight dislocations of opposite sign. Each lies 23 Å from the nearest other, and the cell was strained to cancel its mean stress, except along the line. They were begun undissociated, and the cell is too small for widely split partials. One dislocation takes the defect.", "method": "Plane-wave PAW DFT in our DFT code, at 0 K, with no vibrations or spin–orbit coupling. Every run has a cutoff of 330 eV (the middle of its fade, and below the program's default for many elements), with our DFT code's larger frozen core for Cd and Te, and Gaussian smearing of 0.01 eV. r²SCAN relaxed the structures, at its own lattice. The values in HSE06 and a dielectric-dependent r²SCAN hybrid (13.3% exact exchange, which is 1/ε∞ in r²SCAN) are single points on those. Each supercell's energy follows our DFT code's search for lower electronic states, magnetic ones included. The exceptions are these runs, which lacked the memory for it, and began from r²SCAN's moments, or had no spin where it had none: HSE06 at the core, at the charge +2, +1, 0 and −1; HSE06 in the perfect crystal, at the charge 0; the dielectric-dependent r²SCAN hybrid at the core, at the charge 0. Of those, each open shell was also run with its total moment 2 μB higher, and where possible lower, and takes the lowest energy. The reference is a perfect supercell of 576 atoms with the same length along the line. Forces are under 0.02 eV/Å, at the k-point (¼, ¼, ¼). Charged cells have Kumagai and Oba's correction, with r²SCAN's static permittivity (a mean of 10.7), and the two cells are aligned by the potential at the atoms farthest from the cores. A charge counts only where our own test finds its carriers bound to the defect, and not spread through the cell or along a core. A carrier that only a hybrid's own relaxation would trap is missed.", "search": "At the core the learned potential PET-OMat made 57 relaxations, from unlike sites and from random leaps. At each charge of the main search another learned potential relaxed 36 starts. DFT relaxed 19 structures: the lowest of those and some sites picked for their strain or bonding, and at other charges its own lowest and some with a bond opened. The perfect crystal was searched likewise, with 5 in DFT.", "known_errors": "This kind of calculation missed its small check against measurements. In Si, r²SCAN binds neutral O 44% and neutral B 90% more strongly than measured, and neutral Au 53% more weakly, though measurements average over sites. A weaker check of sites, mostly against images of nitride alloys, passed with 9 of 10: in eight cases in GaN, AlN and diamond (four from one experiment) r²SCAN puts the solute on the observed side of the core, as its size alone would, and in GaN it picks the dislocation that gathers more Al, but not the one that gathers more Mg. Binding energies in other hosts, and the charge levels, are unchecked. In 15 repeats, a cell with 1.8 times the atoms changed r²SCAN's binding by 0.025 eV (3%) on average, and by up to 0.08 eV (20%) for a charged dopant in GaAs. In 5, a longer line changed it by 0.016 eV (1%) on average. In 29 random cases, two searches from different seeds, one twice as wide and neither with exchanges of atoms, gave main values within 0.05 eV in 25. For a vacancy and an interstitial in SiC they differed by 0.6 and 0.7 eV (19 and 66%). In 6 cases the energy at some charge differed by over 0.1 eV, so the other charges and the levels are less sure. On 67 bindings in 14 semiconductors, r²SCAN in VASP differed by 0.024 eV (2%) on average, and at most by 0.18 eV (43%), for Cu in InP. That leaves out five in which VASP ended in another spin state, and those in which it gave no value. In 58 tests of r²SCAN, PBEsol and RPBE on small cells, these settings gave forces within 0.5% of those at 600 eV with the default cores.", "doubts": ["Some of these results are doubtful; see the notes after them."], "charge": {"at_the_core": 0, "in_the_perfect_crystal": 0}, "binding_energy_eV": {"r²SCAN": 0.04, "HSE06": 0.03, "dielectric-dependent r²SCAN hybrid": 0.04}, "agreement": "At least one is within 0.03 eV of zero, so the sign is unsure. They span 0.01 eV, or 27% of their mean size.", "by_charge": {"+2": {"r²SCAN at the core": "4 Te at 2.60–2.71 Å, 4.0 μB, and metastable, as freeing carriers to a band gains 0.11 eV", "r²SCAN in the perfect crystal": "leaves holes in a band"}, "+1": {"r²SCAN at the core": "4 Te at 2.62–2.65 Å, 5.0 μB", "r²SCAN in the perfect crystal": "4 Te at 2.63–2.64 Å, 5.0 μB", "binding_eV": {"r²SCAN": 0.14, "HSE06": 0.16}}, "0": {"r²SCAN at the core": "4 Te at 2.68–2.69 Å, 4.0 μB", "r²SCAN in the perfect crystal": "4 Te at 2.68 Å, 4.0 μB", "binding_eV": {"r²SCAN": 0.04, "HSE06": 0.03}}, "−1": {"r²SCAN at the core": "4 Te at 2.67–2.69 Å, 3.1 μB, but not stable while the clean core is neutral, so the core itself may hold these carriers", "r²SCAN in the perfect crystal": "leaves electrons in a band"}, "−2": {"r²SCAN at the core": "leaves electrons in a band", "r²SCAN in the perfect crystal": "leaves electrons in a band"}}, "charge_levels": {"about": "Transitions between the charges that count, in eV above the perfect crystal's valence edge, so with no shallow, hydrogen-like ones. HSE06 has only the charges that r²SCAN makes stable, or nearly so, in or near its gap, at the core or in the crystal. The core's are given only within the window in which the clean core stays neutral, as judged by the clean array's bands and by opening a bond to trap two carriers. Here it's narrowed by a deeper trap, which separate runs found by relaxing a guest's charged form without the guest.", "r²SCAN": {"crystal's_gap": 1.17, "in_the_perfect_crystal": {"+1/0": 0.22}, "window": [0.12, 1.07], "at_the_core": {"+1/0": 0.32}, "binding_eV_with_the_Fermi_level_at_the_window's_ends": [0.14, 0.04]}, "HSE06": {"crystal's_gap": 1.52, "in_the_perfect_crystal": "none found", "window": [0.25, 1.41], "at_the_core": {"+2/0": 0.45}, "binding_eV_with_the_Fermi_level_at_the_window's_ends": [0.42, 0.03]}}, "by_place": {"about": "r²SCAN's binding at each unlike place that it relaxed, with the charge 0 there and in the perfect crystal.", "columns": ["x from the core's middle (Å)", "y", "the clean site's volume (% over the crystal's)", "nearest atoms", "binding (eV)"], "rows": [[-4.1, 2.9, -2.5, "4 Te at 2.68–2.69 Å", 0.04], [2.8, -4.7, -0.2, "4 Te at 2.67–2.70 Å", 0.03], [12.2, -8.5, -0.1, "4 Te at 2.67–2.68 Å", 0.01, "between the dislocations"], [-5.2, -4.6, 0.6, "4 Te at 2.65–2.71 Å", -0.01], [-1.2, -4.6, 0.4, "4 Te at 2.65–2.73 Å", -0.04], [1.3, -0.9, -0.9, "4 Te at 2.74–2.79 Å", -0.09]]}, "structures_in_r²SCAN": {"about": "Of the main states. Atoms are given in Å from the guest, with z along the line, and at the core y normal to {111}. The crystal's nearest neighbours are 2.84 Å apart. A Löwdin charge depends on its basis, and suits only a comparison of the two places.", "clean_core": {"period_ang": 4.64, "in_9.27_ang_of_line": {"rings_of_3_4_5_or_7_atoms": {}, "atoms_without_their_four_usual_neighbours": {}}, "shortest_and_longest_bonds_ang": {"Cd–Te": [2.8, 3.01]}, "least_and_greatest_bond_angle_deg": [89, 134]}, "at_the_core": {"ang_from_the_core's_middle": 5.0, "clean_site's_Voronoi_volume_percent_over_the_crystal's": -2.5, "clean_site's_neighbours": {"Te": 4}, "electron's_potential_energy_at_the_clean_site_over_the_far_atoms'_eV": 0.01, "nearest_atoms": "4 Te at 2.68–2.69 Å", "ang_off_its_site": 0.05, "host_atoms_that_moved_over_0.3_bonds": 0, "Lowdin_charge_e": 0.91, "moment_added_to_the_cell_muB": 4.0, "guest's_Hirshfeld_moment_muB": 3.46, "atoms": ["Fe 0.00 0.00 0.00", "Te -2.52 -0.89 0.26", "Te -0.05 2.67 -0.26", "Te 1.28 -0.85 -2.20", "Te 1.23 -0.93 2.20", "Cd 1.46 -3.62 -1.33", "Cd 3.89 -0.09 1.40", "Cd -1.39 3.72 2.04", "Cd -3.97 0.00 -2.05", "Cd -2.50 -3.69 0.84", "Cd 2.58 3.68 -0.74", "Cd -0.05 0.02 4.60", "Cd -0.04 0.03 -4.61", "Cd -4.00 0.00 2.52", "Cd -1.39 3.75 -2.53", "Te -1.16 -4.69 -1.43", "Cd 3.93 -0.08 -3.19", "Te 3.97 2.75 1.53"]}, "in_the_perfect_crystal": {"nearest_atoms": "4 Te at 2.68 Å", "ang_off_its_site": 0.01, "host_atoms_that_moved_over_0.3_bonds": 0, "Lowdin_charge_e": 0.92, "moment_added_to_the_cell_muB": 4.0, "guest's_Hirshfeld_moment_muB": 3.48, "relaxation_volume_from_the_cell's_pressure_ang3": -14.5, "atoms": ["Fe 0.00 0.00 0.00", "Te -0.02 2.68 0.00", "Te 1.27 -0.90 2.18", "Te -2.53 -0.88 0.00", "Te 1.27 -0.90 -2.18", "Cd -2.65 -3.73 0.00", "Cd 2.64 3.74 0.00", "Cd 3.97 0.00 -2.30", "Cd 1.32 -3.74 2.30", "Cd 3.97 0.00 2.30", "Cd 0.00 0.00 4.59", "Cd 1.32 -3.74 -2.30", "Cd 0.00 0.00 -4.59", "Cd -3.98 0.00 2.29", "Cd -1.33 3.75 2.29", "Cd -1.33 3.75 -2.29", "Cd -3.98 0.00 -2.29"]}}, "notes_on_the_results": {"doubts": ["Our DFT code warned of changed_orbitals in r²SCAN."]}, "run_times": ["r²SCAN relaxation of the host alone in the dipole's cell, with a search for lower electronic states, in our DFT code (576 atoms): 68 s on one H100.", "a search of a defect's sites and shapes, with the learned potential PET-OMat, 2 runs (576 atoms): 97 to 177 s each on 16 vCPUs (AMD EPYC, AMD EPYC 9755).", "r²SCAN relaxation of the defect in the dipole's cell, with a search for lower electronic states, in our DFT code, 19 runs (576 atoms): 138 to 464 s each on one H100.", "relaxations with a learned potential, and not DFT, 10 runs (576 atoms): 3 to 15 s each on one shared H100.", "r²SCAN relaxation of the host after the guest has left, in the dipole's cell, with a search for lower electronic states, in our DFT code, 2 runs (576 atoms): 107 to 108 s each on one H100.", "HSE06 single point of the defect in the dipole's cell, with a search for lower electronic states, in our DFT code, which lacked memory, which ended unfinished, 5 runs: 1,723 to 4,764 s each on 32 vCPUs (AMD EPYC).", "HSE06 single point of the defect in the dipole's cell, with no search for lower electronic states, in our DFT code, 5 runs (576 atoms): 97 to 418 s each on one H100.", "HSE06 single point of the defect in the dipole's cell, at another total spin and with no search for lower electronic states, in our DFT code, 10 runs (576 atoms): 103 to 999 s each on one H100.", "HSE06 single point of the host alone in the dipole's cell, with a search for lower electronic states, in our DFT code (576 atoms): 155 s on one H100.", "r²SCAN relaxation of carriers that the clean core traps, in the dipole's cell, with a search for lower electronic states, in our DFT code (576 atoms): 76 s on one H100.", "r²SCAN relaxation of carriers that the clean core traps, in the dipole's cell, with a search for lower electronic states, in our DFT code (576 atoms): 81 s on one H200.", "dielectric-dependent r²SCAN hybrid single point of the defect in the dipole's cell, with a search for lower electronic states, in our DFT code, which lacked memory, which ended unfinished: 3,746 s on 32 vCPUs (AMD EPYC).", "dielectric-dependent r²SCAN hybrid single point of the defect in the dipole's cell, with no search for lower electronic states, in our DFT code (576 atoms): 262 s on one H100.", "dielectric-dependent r²SCAN hybrid single point of the defect in the dipole's cell, at another total spin and with no search for lower electronic states, in our DFT code, 2 runs (576 atoms): 152 to 478 s each on one H100.", "dielectric-dependent r²SCAN hybrid single point of the host alone in the dipole's cell, with a search for lower electronic states, in our DFT code (576 atoms): 225 s on one H100.", "r²SCAN relaxation of the host alone in the perfect supercell, with a search for lower electronic states, in our DFT code (576 atoms): 61 s on one H100.", "r²SCAN relaxation of the defect in the perfect supercell, with a search for lower electronic states, in our DFT code, 5 runs (576 atoms): 124 to 385 s each on one H100.", "HSE06 single point of the defect in the perfect supercell, with a search for lower electronic states, in our DFT code (576 atoms): 1,425 s on one H100.", "HSE06 single point of the host alone in the perfect supercell, with a search for lower electronic states, in our DFT code (576 atoms): 135 s on one H200.", "HSE06 single point of the defect in the perfect supercell, with a search for lower electronic states, in our DFT code, which lacked memory, which ended unfinished: 2,998 s on 32 vCPUs (AMD EPYC).", "HSE06 single point of the defect in the perfect supercell, with no search for lower electronic states, in our DFT code (576 atoms): 413 s on one H100.", "HSE06 single point of the defect in the perfect supercell, at another total spin and with no search for lower electronic states, in our DFT code, 2 runs (576 atoms): 106 to 649 s each on one H100.", "dielectric-dependent r²SCAN hybrid single point of the defect in the perfect supercell, with a search for lower electronic states, in our DFT code (576 atoms): 1,465 s on one H100.", "dielectric-dependent r²SCAN hybrid single point of the host alone in the perfect supercell, with a search for lower electronic states, in our DFT code (576 atoms): 201 s on one H200."]}